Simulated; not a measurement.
{"formula": "TiNbPdZn", "space_group": "P4mm", "property": "magnetic moments under pressure", "method": {"name": "r²SCAN, from cells of slightly less and more volume with the shape and atoms relaxed, at 0 K", "program": "dft", "known_error": "In our tests of r²SCAN on three strongly magnetic metals, the net moment's fall with pressure was within 12% of the measured one in two of them, but three times too small in YFe₂, and in 29 crystals whose d ln m/d ln V was 1 or more, another meta-GGA found no magnetic order in half, and typically differed by a factor of two in the rest."}, "caution": "The crystal's structure or ground state is in some doubt; see the notes after the results.", "structure": {"cell": {"a": 2.821, "c": 7.947}, "sites": [["Ti", "1a", 0, 0, 0], ["Nb", "1b", 0.5, 0.5, 0.2797], ["Pd", "1b", 0.5, 0.5, 0.7602], ["Zn", "1a", 0, 0, 0.5404]], "relaxed_in": "r²SCAN", "starting_structure": "a calculated one from the Alexandria database"}, "values": {"log_moment_slope_with_log_volume": 1.11, "hydrostatic_bulk_modulus_GPa": 155}, "ground_state": {"method": "r²SCAN", "program": "dft", "energy_above_hull_meV_per_atom": 81, "magnetic_order": "ferromagnetic", "kind_of_order_is_decided_in_this_method": false}, "notes_on_the_results": {"notes": ["With 2% less and more volume (steps of 0.02 in ln V), and the shape and atoms relaxed, in the same magnetic order, the pressure changes by +3.24 and −2.96 GPa, which is a bulk modulus of 155 GPa. Each 1% of volume changes a by 0.34% and c by 0.33%.", "The integral of the spin density's size, which is 0.16 μB per atom, changes by −2.10% when squeezed and by +2.35% when stretched, so d ln m/d ln V is 1.11. The net moment changes by −0.010 and +0.012 μB per formula unit.", "The remaining notes are on the crystal's structure and ground state.", "The magnetic order is undecided, since the lowest states are too close to rank with confidence. DFT often gives a metal weak moments that the real one lacks, so this one's may not be real."]}, "run_times": {"this_property": ["r²SCAN relaxation in a fixed cell, 7 runs (4 atoms, 3,380 k-points, spin-polarised): from 20 s (1 step) to 45 s (3 steps) on 16 vCPUs (Intel Xeon), summing to 3.9 min."]}}